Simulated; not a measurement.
{"formula": "YSc", "space_group": "Pmma", "property": "optical response and colour of a metal", "method": {"name": "r²SCAN", "program": "dft", "known_error": "In our tests on 21 metals, its reflectance near 633 nm missed the measured one by 4 percentage points in the median, but by 19 to 28 in copper, TiN and AuAl₂, and in an earlier test by 38 in VN."}, "notes": ["The spectrum is that of independent particles, without local fields or spin–orbit coupling. The free electrons' damping isn't calculated, but taken as 0.1 eV. The transitions between bands are smeared by 0.1 eV, and their lifetimes, which would smooth peaks and dips, are left out.", "A reflectance is a flat surface's at normal incidence, and the colour is that of its mirror reflection in daylight. They and ε are means over polarisations. The film is free-standing and has that mean ε, and the sunlight is AM1.5G. The sphere is far smaller than the wavelength, and a value for a range is a mean over photon energy. The dip is the lowest clear local minimum from 390 to 750 nm, and its place is only rough.", "These are the figures of the magnetic order that is given, and can change much with that order. The plasma energy and colour can be far off if the moments are false.", "The lowest plasmon is taken as the first energy at which ε₁ rises through zero with an ε₂ under 2, or under 5 if that zero is sharp. The strongest peak of energy loss can lie far higher. Over 8 eV ε₁ often grazes zero, so the plasmon can be many eV wide, and another zero could have counted. Its energy hasn't been tested against measurement.", "The remaining notes are on the crystal's structure and ground state.", "r²SCAN can give a metal moments that are too large, or that the real one lacks, and can choose the wrong order."], "structure": {"cell": {"a": 5.593, "b": 3.48, "c": 6.005}, "sites": [["Y", "2e", 0.25, 0, 0.1746], ["Sc", "2f", 0.25, 0.5, 0.6598]], "relaxed_in": "r²SCAN", "starting_structure": "a calculated one from the Alexandria database"}, "values": {"unscreened_plasma_energy_of_free_electrons_eV": 2.73, "least_unscreened_plasma_energy_over_polarisations_eV": 2.14, "polarisation_of_plasmon_and_onset": "along a", "lowest_plasmon_eV": 12.12, "interband_onset_eV": null, "reflectance_percent": {"450 nm": 58, "550 nm": 53, "633 nm": 54, "650 nm": 53}, "permittivity_at_633_nm": {"ε1": -0.07, "ε2": 20}, "dip_in_reflectance": {"wavelength_nm": 730, "reflectance_percent": 50}, "interband_ε2": {"0.5 eV": 26, "0.75 eV": 31, "1 eV": 30, "1.25 eV": 25, "1.5 eV": 19, "2 eV": 19, "3 eV": 9.0, "5 eV": 4.5}, "plasmonic_quality_−ε1/ε2_at_633_nm": 0.0, "colour_CIELAB": {"L*": 78, "a*": 2, "b*": -4, "C*": 4}, "sunlight_absorbed_by_an_opaque_piece_percent": 45, "daylight_through_a_10_nm_film_percent": 25, "width_of_hyperbolic_range_eV": 0.0, "absorption_of_a_small_sphere_in_water_um2_per_um3": {"400 to 700 nm": 18, "700 to 1350 nm": 6.1}, "mean_interband_ε2_from_800_to_2500_nm": 27}, "ground_state": {"method": "r²SCAN", "program": "dft", "energy_above_hull_meV_per_atom": 30, "magnetic_order": "ferromagnetic"}, "notes_on_the_results": {"notes": ["The free electrons' plasma energy is 2.73 eV (3.4 along a, 2.5 along b and 2.1 along c). The plasmon is given for light polarised along a, where the crystal conducts best. That polarisation's ε₁ first rises through zero at 0.59 eV, but with an ε₂ of 23 that is too damped to count as a plasmon. The lowest zero that is sharp, or has little loss, is the plasmon at 12.12 eV.", "Up to 8 eV, the mean ε₂ of the transitions between bands has a local peak of 3.7 at 6.8 eV. For light polarised along a, the ε₂ of the transitions between bands is already over 1 at 0.3 eV, the lowest energy that is looked at, so no onset is given. A clear window, in which it stays under 1 just above the plasmon, is looked for only where the plasmon lies under 5 eV.", "At 633 nm, by axis, ε is 1.5 + 19i along a, −1.3 + 20i along b and −0.49 + 22i along c. Depending on the polarisation, it reflects 51% along a, 55% along b and 55% along c, a contrast of 4 points.", "The absorption of a small sphere of it in water has no strong, clear peak between 0.5 and 5 eV, but rises to 102 μm² per μm³ by 5 eV. The sphere's plasmon needs ε₁ near −3.5 and a small ε₂.", "From 5.97 eV to 6.75 eV, ε₁ is negative for one polarisation and positive for another, and that is the widest of several such stretches. But to count as hyperbolic it has to be larger in size than ε₂ in both, and no such range is 0.05 eV wide. Within that stretch it comes nearest at 6.33 eV, where ε is −0.41 + 2.8i along a, −0.12 + 2.9i along b and 0.47 + 3.0i along c.", "The remaining notes are on the crystal's structure and ground state.", "An estimate puts this formula's other structure higher. It rests on a stored DFT result in the DFT code's r²SCAN+rVV10, shifted by a fit to the scale of the DFT code's r²SCAN. Only the shift depends on a structure that a learned potential relaxed."]}, "run_times": {"this_property": ["r²SCAN single point with independent-particle optics (4 atoms, 1,792 k-points, 896-point k-mesh for the optics, 79 bands, k·p interpolation between the k-points, spin-polarised): 51 s on 16 vCPUs (AMD EPYC)."]}}